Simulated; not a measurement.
{"formula": "Sr2AgZn4Sn3", "space_group": "P-4m2", "property": "plasma frequency and Fermi velocity", "method": {"name": "r²SCAN", "program": "The DFT code and BoltzTraP2 26.3.1", "known_error": "In our tests on 28 metals, its plasma frequencies missed the measured ones by 13% in the median and were mostly too high, most of all in the magnets Fe and FeSn, at 1.7 and 2.6 times the measured."}, "notes": ["BoltzTraP2 interpolated the bands from 594 irreducible k-points. The sums over the Fermi surface are at 300 K, without spin–orbit coupling. The plasma frequency is Drude's, unscreened. All electrons are taken to have one mean free path λ, which isn't calculated. Correlations that make electrons heavier are left out."], "structure": {"cell": {"a": 4.509, "c": 11.423}, "sites": [["Sr", "2g", 0, 0.5, 0.2503], ["Ag", "1a", 0, 0, 0], ["Zn", "1c", 0.5, 0.5, 0.5], ["Zn", "1d", 0, 0, 0.5], ["Zn", "2g", 0, 0.5, 0.8679], ["Sn", "1b", 0.5, 0.5, 0], ["Sn", "2g", 0, 0.5, 0.6358]], "relaxed_in": "r²SCAN", "starting_structure": "a calculated one from the Alexandria database"}, "values": {"plasma_frequency_eV": 4.25, "rms_fermi_velocity_1e5_m_per_s": 7.59, "resistivity_times_mean_free_path_1e-16_ohm_m2": 21.6, "lowest_plasma_frequency_eV": 2.85, "highest_plasma_frequency_eV": 4.8, "resistivity_times_mean_free_path_along_best_axis_1e-16_ohm_m2": 16.8, "resistivity_times_mean_free_path_along_worst_axis_1e-16_ohm_m2": 48.9}, "ground_state": {"method": "r²SCAN", "program": "dft", "energy_above_hull_meV_per_atom": 19, "magnetic_order": "none"}, "notes_on_the_results": {"notes": ["The plasma frequency is 4.80 eV in the ab plane and 2.85 along c, with a root mean square of 4.25. On their own k-mesh, these sums have 0.28 states per eV and atom at the Fermi level.", "The resistivity times λ is 16.8 × 10⁻¹⁶ Ω m² in the ab plane and 48.9 along c, with a harmonic mean of 21.6."]}, "run_times": {"this_property": ["r²SCAN single point with band energies (10 atoms, 196 k-points, bands at 42 k-points): 21 s on 4 vCPUs (AMD EPYC).", "r²SCAN single point with band energies, 6 runs (10 atoms, 196 k-points): from 12 s (bands at 98 k-points) to 53 s (bands at 320 k-points) on 16 vCPUs (AMD EPYC), summing to 2.8 min.", "BoltzTraP2, band interpolation and Boltzmann transport, 4 runs (10 atoms, 5 bands): from 7 s (42 irreducible k-points) to 9 s (594 irreducible k-points) on 4 vCPUs (Intel Xeon), summing to 31 s.", "Together these used 48 vCPU-minutes."]}}